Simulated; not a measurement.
{"formula": "V2Co2Pt", "space_group": "P4/mbm", "property": "optical response and colour of a metal", "method": {"name": "r²SCAN", "program": "dft", "known_error": "In our tests on 21 metals, its reflectance near 633 nm missed the measured one by 4 percentage points in the median, but by 19 to 28 in copper, TiN and AuAl₂, and in an earlier test by 38 in VN."}, "notes": ["The spectrum is that of independent particles, without local fields or spin–orbit coupling. The free electrons' damping isn't calculated, but taken as 0.1 eV. The transitions between bands are smeared by 0.1 eV, and their lifetimes, which would smooth peaks and dips, are left out.", "A reflectance is a flat surface's at normal incidence, and the colour is that of its mirror reflection in daylight. They and ε are means over polarisations. The film is free-standing and has that mean ε, and the sunlight is AM1.5G. The sphere is far smaller than the wavelength, and a value for a range is a mean over photon energy.", "These are the figures of the magnetic order that is given, and can change much with that order. The plasma energy and colour can be far off if the moments are false.", "The lowest plasmon is taken as the first energy at which ε₁ rises through zero with an ε₂ under 2, or under 5 if that zero is sharp. The strongest peak of energy loss can lie far higher. Over 8 eV ε₁ often grazes zero, so the plasmon can be many eV wide, and another zero could have counted. Its energy hasn't been tested against measurement.", "The remaining notes are on the crystal's structure and ground state.", "r²SCAN puts the magnetic metals Cr, Fe and Co too low in energy beside many of their compounds, so one that has been made can seem unstable, most of all where that element is among its competing phases.", "r²SCAN can give a metal moments that are too large, or that the real one lacks, and can choose the wrong order."], "values": {"unscreened_plasma_energy_of_free_electrons_eV": 2.37, "least_unscreened_plasma_energy_over_polarisations_eV": 1.98, "polarisation_of_plasmon_and_onset": "along c", "lowest_plasmon_eV": 11.59, "interband_onset_eV": null, "reflectance_percent": {"450 nm": 65, "550 nm": 64, "633 nm": 61, "650 nm": 61}, "permittivity_at_633_nm": {"ε1": 16, "ε2": 41}, "interband_ε2": {"0.5 eV": 51, "0.75 eV": 55, "1 eV": 50, "1.25 eV": 41, "1.5 eV": 42, "2 eV": 41, "3 eV": 34, "5 eV": 7.7}, "colour_CIELAB": {"L*": 83, "a*": -1, "b*": -2, "C*": 2}, "sunlight_absorbed_by_an_opaque_piece_percent": 37, "daylight_through_a_10_nm_film_percent": 8, "width_of_hyperbolic_range_eV": 0.0, "absorption_of_a_small_sphere_in_water_um2_per_um3": {"400 to 700 nm": 6.2, "700 to 1350 nm": 2.6}, "mean_interband_ε2_from_800_to_2500_nm": 47}, "structure": {"cell": {"a": 6.658, "c": 2.76}, "sites": [["V", "4g", 0.1705, 0.6705, 0], ["Co", "4h", 0.3709, 0.8709, 0.5], ["Pt", "2b", 0, 0, 0.5]], "relaxed_in": "r²SCAN", "starting_structure": "a calculated one from the Alexandria database"}, "ground_state": {"method": "r²SCAN", "program": "dft", "energy_above_hull_meV_per_atom": 84, "magnetic_order": "antiferromagnetic"}, "notes_on_the_results": {"notes": ["The free electrons' plasma energy is 2.37 eV (2.0 across c and 3.0 along c). The plasmon is given for light polarised along c, where the crystal conducts best. That polarisation's ε₁ first rises through zero at 0.39 eV, but with an ε₂ of 84 that is too damped to count as a plasmon. The lowest zero that is sharp, or has little loss, is the plasmon at 11.59 eV.", "For light polarised along c, the ε₂ of the transitions between bands is already over 1 at 0.3 eV, the lowest energy that is looked at, so no onset is given. A clear window, in which it stays under 1 just above the plasmon, is looked for only where the plasmon lies under 5 eV.", "The absorption of a small sphere of it in water has no strong, clear peak between 0.5 and 5 eV, but rises to 59 μm² per μm³ by 5 eV. The sphere's plasmon needs ε₁ near −3.5 and a small ε₂.", "From 2.44 eV to 2.75 eV, ε₁ is negative for one polarisation and positive for another, and that is the widest of several such stretches. But to count as hyperbolic it has to be larger in size than ε₂ in both, and no such range is 0.05 eV wide. Within that stretch it comes nearest at 2.56 eV, where ε is 2.0 + 35i across c and −3.5 + 49i along c."]}, "run_times": {"this_property": ["r²SCAN single point with independent-particle optics (10 atoms, 704 k-points, 176-point k-mesh for the optics, 169 bands, k·p interpolation between the k-points, spin-polarised): 81 s on 16 vCPUs (AMD EPYC)."]}}